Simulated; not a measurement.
{"formula": "Rb3Pb2US6", "space_group": "C2/m", "property": "electric field gradients and quadrupole couplings", "method": {"name": "r²SCAN+rVV10", "program": "dft", "known_error": "In our tests on 74 crystals, none a known magnet or with a U, 83 quadrupole couplings lay typically 10% from the measured ones, but small ones can be far off, and in four salts with nearly degenerate d orbitals Fe's Mössbauer splittings were mostly 1.6 to 3 times too large."}, "notes": ["The gradients are for atoms at rest. Vzz is the tensor's principal value of largest size. A coupling is the size of eQVzz/h, for the isotope's tabulated quadrupole moment Q (Stone, IAEA, INDC(NDS)-0833, 2021). A site's number counts its element's sites in the structure's order.", "Spin–orbit coupling is left out, which can move the gradients at and beside Pb and U. In our tests it moved some heavy elements' by next to nothing, and Bi's in Bi₂Se₃ by over half.", "We haven't compared a gradient at Pb with measurement, so the known error doesn't cover it.", "The gradients are those of the magnetic state, whose order, uneven filling of the orbitals or slight distortion can give a site a gradient or an asymmetry that the structure's symmetry forbids. Where it makes a site's atoms differ, the largest is given. An NQR line leaves out the hyperfine field of that order, which would split it.", "The remaining notes are on the crystal's structure and ground state.", "A partly filled 5f shell has several states in r²SCAN, and a calculation can end in one that is up to 0.1 eV per atom above the lowest, with another gap and another ranking of the magnetic orders.", "The ground state's moments on uranium are the spins alone, without the orbital moments that spin–orbit coupling brings. The real moments on uranium, and their order, may be quite different, or they may vanish.", "r²SCAN puts the filled 5f levels of uranium too high and the empty ones too low, so the real gap may be much wider than r²SCAN's.", "With spin–orbit coupling a gap in r²SCAN+rVV10 is usually too narrow, so it needn't be nearer the real one than the gap without.", "r²SCAN+rVV10 can choose the wrong magnetic order, or give one to a crystal that really has none."], "caution": "The crystal's structure or ground state is in some doubt; see the notes after the results.", "values": {"sites": {"Rb1": {"Vzz_1e21_V_per_m2": -6.65, "asymmetry": 0.12, "Vzz_axis": "at 36° to its shortest bond (to S)", "isotope": "87Rb", "quadrupole_coupling_size_MHz": 21.5, "highest_NQR_line_MHz": 10.8}, "Rb2": {"Vzz_1e21_V_per_m2": -5.25, "asymmetry": 0.11, "Vzz_axis": "at 34° to its shortest bond (to S)", "isotope": "87Rb", "quadrupole_coupling_size_MHz": 17.0, "highest_NQR_line_MHz": 8.49}, "Pb": {"Vzz_1e21_V_per_m2": -0.84, "asymmetry": 0.28}, "U": {"Vzz_1e21_V_per_m2": null}, "S1": {"Vzz_1e21_V_per_m2": -2.5, "asymmetry": 0.34, "isotope": "33S", "quadrupole_coupling_size_MHz": 4.19, "highest_NQR_line_MHz": 2.14}, "S2": {"Vzz_1e21_V_per_m2": -2.45, "asymmetry": 0.14, "isotope": "33S", "quadrupole_coupling_size_MHz": 4.1, "highest_NQR_line_MHz": 2.06}}}, "structure": {"cell": {"a": 7.331, "b": 12.644, "c": 7.854, "beta": 107.94}, "sites": [["Rb", "2a", 0, 0, 0], ["Rb", "4g", 0, 0.3224, 0], ["Pb", "4h", 0, 0.1653, 0.5], ["U", "2d", 0, 0.5, 0.5], ["S", "4i", 0.269, 0, 0.702], ["S", "8j", 0.2158, 0.3496, 0.6975]], "relaxed_in": "r²SCAN+rVV10", "starting_structure": "a calculated one from the Alexandria database"}, "ground_state": {"method": "r²SCAN+rVV10", "program": "dft", "energy_above_hull_meV_per_atom": 0, "magnetic_order": "ferromagnetic", "kind_of_order_is_decided_in_this_method": false}, "notes_on_the_results": {"notes": ["In 10²¹ V/m², Vzz comes out as +8.71 (asymmetry 0.13) at U. That isn't given as a value, since the f shell may be partly filled, and this calculation can't be relied on for which of its orbitals are filled.", "The remaining notes are on the crystal's structure and ground state.", "The magnetic order is undecided, since the lowest states are too close to rank with confidence. The spins lie 7.3 Å or more apart and hardly couple, so they would be paramagnetic at all but the lowest temperatures.", "The gap depends on the order: in r²SCAN+rVV10 and on the same k-points, another state, with opposed spins and no net moment, has a gap that is 0.08 eV wider."]}, "run_times": {"this_property": ["r²SCAN+rVV10 single point with electric field gradients (12 atoms, 180 k-points, spin-polarised): 37 s on 16 vCPUs (AMD EPYC)."]}}